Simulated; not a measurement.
{"formula": "Sm2O3", "space_group": "C2/m", "property": "refractive index and optical absorption", "method": {"name": "r²SCAN by independent particles, moved to HSE06's gap, without excitons, local fields, phonons or spin–orbit coupling", "program": "our DFT code"}, "notes": ["The 4f electrons of Sm are held in the core, so every transition from or to them is missing, and the real crystal can absorb light below these onsets.", "Coordinates of k are in the reciprocal axes of the conventional cell.", "The remaining notes are on the crystal's structure and ground state.", "A real form can lie above another if it is made at high pressure or temperature. DFT can also misrank two forms, as r²SCAN puts rutile above anatase, and hcp Co above bcc.", "Sm is calculated as trivalent, with its 4f electrons held in the core, so their moment and levels are left out. Its PAW file is pslibrary's, regenerated with an added f projector that was set by agreement with VASP.", "Sm's empty 4f level may really lie below the conduction band, and narrow the gap.", "The gap in r²SCAN is usually too narrow, unless a real 4f level lies inside it."], "caution": "The crystal's structure or ground state is in some doubt; see the notes after the results.", "structure": {"cell": {"a": 14.229, "b": 3.614, "c": 8.856, "beta": 99.91}, "sites": [["Sm", "4i", 0.1348, 0, 0.4879], ["Sm", "4i", 0.1904, 0, 0.1377], ["Sm", "4i", 0.4663, 0, 0.188], ["O", "2a", 0, 0, 0], ["O", "4i", 0.027, 0, 0.6558], ["O", "4i", 0.2964, 0, 0.3743], ["O", "4i", 0.3248, 0, 0.0279], ["O", "4i", 0.3712, 0, 0.7155]], "relaxed_in": "r²SCAN", "starting_structure": "a measured one from the Crystallography Open Database"}, "values": {"refractive_index_at_long_wavelengths": 2.0, "electronic_permittivity": 3.99, "refractive_index_at_589_nm": 2.03, "refractive_index_at_589_nm_by_polarisation": {"at 14° from a": 2.0, "at 24° from c": 2.04, "along b": 2.05}, "birefringence_at_long_wavelengths": 0.043, "birefringence_at_589_nm": 0.046, "abbe_number": 42, "onset_of_direct_absorption_at_1_per_μm_eV": 5.59, "onset_above_band_gap_eV": 0.32, "onset_of_direct_absorption_at_10_per_μm_eV": 6.04, "direct_absorption_at_589_nm_per_μm": 0, "efficiency_of_an_ideal_solar_cell_0.5_μm_thick_by_direct_absorption_percent": 0.0}, "ground_state": {"method": "r²SCAN", "program": "our DFT code", "energy_above_hull_meV_per_atom": 14, "magnetic_order_without_4f_moments": "none"}, "notes_on_the_results": {"notes": ["Every transition is moved up by 1.00 eV, which makes the least direct gap 5.41 eV, as in HSE06. The band gap in HSE06 is 5.26 eV, and without phonons nothing is absorbed between the two.", "The transition across r²SCAN's least direct gap, at a point near k = (0.88, 0, −0.06), is weak: its Kane energy 2|p|²/m is 0.02 eV, as a mean over polarisations. The first transition at that point whose mean Kane energy is 1 eV or more lies 1.17 eV higher.", "Some polarisation reaches 1 per μm at 5.52 eV, and at 5.69 eV all of them do, a spread of 0.17 eV. The first polarisation lies at 43° from c and the last along b, 90° apart.", "Up to 12 eV, the mean ε₂, smoothed, has a peak of 6.7 at 9.0 eV.", "The onsets share the error of HSE06's gap. In our tests on crystals other than halides to which it gave 4 to 6 eV, HSE06 missed 14 measured band gaps by 0.4 eV on average, nearly always too narrow, and 28 edges of absorption by as much, either way.", "The remaining notes are on the crystal's structure and ground state.", "The crystal lies 14 meV per atom above another structure of this formula, a measured one (COD 1537836) in space group Ia-3."], "on_the_method": {"known_error": "We have no test with 4f electrons held in the core, and in our tests on 54 other crystals with direct gaps over 1.2 eV, it missed the refractive index measured below the gap by 3% on average."}}, "run_times": {"this_property": ["Our DFT code, HSE06 single point with band energies (15 atoms, 25 k-points, bands at 8 k-points): 2.4 min on 16 vCPUs (AMD EPYC).", "Our DFT code, r²SCAN single point with independent-particle optics, 2 runs (15 atoms, 80 k-points): 19 s (1 k-point for the optics, 58 empty bands) and 4.3 min (78 empty bands) on 4 vCPUs (AMD EPYC).", "Together these used 57 vCPU-minutes."]}}